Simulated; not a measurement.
{"formula": "Mg2TeSe", "space_group": "P3m1", "property": "spontaneous polarisation and its reversal", "method": {"name": "r²SCAN+rVV10, by the Berry phase along a path from a relaxed non-polar structure, at 0 K", "program": "The DFT code, with our own scripts for that structure, the path, the branch and the barrier", "known_error": "In our tests on 22 ferroelectric phases, the polarisation at 0 K was typically 28% from the one measured at finite temperature and usually too high, by half or more in all five with barriers under 5 meV per atom. At worst it was 6.6 times the measured one in SrBi₂Ta₂O₉ and 3.5 times in Sn₂P₂S₆, or 1.9 and 2.3 times other published values, which we took up only after seeing those misses. No measurement tests the barrier or the field."}, "notes": ["The polarisation is the change from the reference, a non-polar structure halfway to the reversed crystal, on the one branch that the Berry phase follows over 6 points of a path from there to the crystal, which are interpolated and not relaxed. It is the charge that this route carries, and one that moves other atoms, or turns whole molecules, can give another size or the opposite sign.", "The reference was relaxed with its symmetry held, and is given with its own axes, origin and order of sites.", "The shifts of the crystal's sites run from the reference to the crystal, and are measured from the mean of the Se atoms.", "The reference is the top of the path. Another route could be easier.", "The ideal field comes from the path's steepest slope of the energy against the polarisation, with the whole crystal turning over at once. Real crystals switch at far lower fields, by moving the walls between domains, if they don't break down first.", "Of two far references that were found, DFT was given only the one that a learned potential, PET-OMat, chose after relaxing each itself. No value here is the potential's.", "References were sought only in the crystal's primitive cell. An antipolar order that needs a larger cell wasn't tried, and could lie far lower, even below the crystal.", "Beside a near reference, a far one is taken for the top of the polar well only where a firm path with a low barrier leads to it.", "The values leave out spin–orbit coupling.", "The remaining notes are on the crystal's structure and ground state.", "The gap in r²SCAN+rVV10 is typically 20 to 30% too narrow, by our tests.", "With spin–orbit coupling a gap in r²SCAN+rVV10 is usually too narrow, so it needn't be nearer the real one than the gap without."], "caution": "Some of these results are doubtful; see the notes after them.", "values": {"spontaneous_polarisation_μC_per_cm2": 46.8, "switching_barrier_upper_bound_meV_per_atom": 90.8, "polar_well_depth_upper_bound_meV_per_atom": 90.8, "ideal_switching_field_upper_bound_MV_per_cm": 28.3, "its_components_along_the_axes_μC_per_cm2": {"c": -46.8}, "quanta_between_branches_μC_per_cm2": {"c": 96.4}, "shifts_along_the_polarisation_Å": {"Mg1": 0.7, "Mg2": 0.99, "Te": -0.06, "Se": 0.0}, "reference_band_gap_eV": 1.74, "reference_energy_above_the_crystal_meV_per_atom": 90.8, "reference_structure": {"space_group": "P-6m2", "cell": {"a": 4.69, "c": 5.877}, "sites": [["Mg", "1a", 0, 0, 0], ["Mg", "1d", "1/3", "2/3", 0.5], ["Te", "1b", 0, 0, 0.5], ["Se", "1c", "1/3", "2/3", 0]]}}, "structure": {"cell": {"a": 4.38, "c": 7.116}, "sites": [["Mg", "1a", 0, 0, 0], ["Mg", "1b", "1/3", "2/3", 0.4598], ["Te", "1a", 0, 0, 0.6073], ["Se", "1b", "1/3", "2/3", 0.0989]], "relaxed_in": "r²SCAN+rVV10", "starting_structure": "a calculated one from the Alexandria database"}, "ground_state": {"method": "r²SCAN+rVV10", "program": "dft", "energy_above_hull_meV_per_atom": 35, "magnetic_order": "none"}, "notes_on_the_results": {"notes": ["The path has a gap at every point that was calculated.", "The search went on to far references, which take a large shear, or a shift of over 1.2 Å for some atom or 0.56 Å as a root mean square. Their paths' values are printed only for comparison, since a real crystal may well not switch by so long a route.", "A far one, in space group P4/mmm, lies 40.9 meV per atom above the crystal. Its unrelaxed path's barrier is 139 meV per atom, and it carries 46.8 μC/cm².", "The remaining notes are on the crystal's structure and ground state.", "Another structure of this formula, one from Alexandria in space group I-42d, lies 12 meV per atom below the crystal."]}, "run_times": {"this_property": ["r²SCAN+rVV10 relaxation, 4 runs (4 atoms): from 7 s (100 k-points, 4 steps) to 12 s (96 k-points, 10 steps) on 4 vCPUs (Intel Xeon), summing to 37 s.", "r²SCAN+rVV10 single point, 2 runs (4 atoms): 6 s (392 k-points) and 7 s (448 k-points) on 4 vCPUs (Intel Xeon).", "r²SCAN+rVV10 single point with band energies, 4 runs (4 atoms): from 4 s (96 k-points, bands at 6 k-points) to 14 s (96 k-points, bands at 78 k-points) on 4 vCPUs (Intel Xeon), summing to 30 s.", "r²SCAN+rVV10 single point with Berry-phase polarisation, 15 runs (4 atoms, 384 k-points): 6 to 23 s each on 4 vCPUs (Intel Xeon), summing to 2.8 min.", "The learned potential PET-OMat, screening of polarisation-switching paths (4 atoms, 2 paths): 15 s on 4 vCPUs (AMD EPYC).", "Together these used 18 vCPU-minutes."]}}